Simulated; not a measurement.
{"formula": "K2PtI4Cl2", "space_group": "C2/m", "property": "relaxed structure and formation energy", "method": {"name": "r²SCAN+rVV10", "program": "dft"}, "notes": ["A learned potential took the relaxation's first steps, and DFT finished it. No distortion of lower symmetry was looked for, except any that an order of spins or orbitals brings, so the crystal may be unstable against one.", "The values with spin–orbit coupling rest on a further run, with no atom moved. All the others leave it out.", "The hull is built from a list of measured and predicted phases of these elements, in the same method. Most of those were relaxed by a learned potential and then loosely by DFT, which in a few left the potential's cell as it was.", "In our tests the cohesive energies of 22 transition metals missed by 0.4 eV per atom on average, and a compound carries its elements' errors in proportion.", "The formation energy is relative to bcc K, fcc Pt, solid I₂ and Cl₂ molecules.", "Our list of phases has no other structure of this formula, so none was compared."], "caution": "Some of these results are doubtful; see the notes after them.", "values": {"formation_energy_eV_per_atom": -1.073, "energy_above_hull_meV_per_atom": 37, "cohesive_energy_eV_per_atom": 2.9, "band_gap_eV": 0.7, "gap_is_direct": false, "least_direct_gap_eV": 0.89, "density_g_per_cm3": 4.71, "volume_Å3_per_atom": 33.34, "magnetic_order": "none", "formation_energy_with_spin_orbit_eV_per_atom": -1.065, "band_gap_with_spin_orbit_eV": 0.69, "least_direct_gap_with_spin_orbit_eV": 0.89, "dimensions_of_bonding": 3, "is_polar": false, "nearest_neighbours_Å": {"Pt–Cl": 2.35, "Pt–I": 2.68, "K–Cl": 3.18}, "neighbours": {"K": "3 Cl (1 at 3.18 and 2 at 3.88 Å) and 8 I at 3.70 to 3.77 Å", "Pt": "2 Cl at 2.35 Å (180° apart) and 4 I at 2.68 Å [PtCl₂I₄ octahedron]", "I": "1 Pt at 2.68 Å and 4 K at 3.70 to 3.77 Å", "Cl": "1 Pt at 2.35 Å and 3 K (1 at 3.18 and 2 at 3.88 Å)"}, "lowest_mixture_of_other_formulas": [{"formula": "PtI4", "space_group": "Pbca", "share_of_atoms": 0.556, "formation_energy_eV_per_atom": -0.167, "structure_is_from": "the Materials Project"}, {"formula": "KCl", "space_group": "Fm-3m", "share_of_atoms": 0.444, "formation_energy_eV_per_atom": -2.288, "structure_is_from": "the Materials Project"}], "energy_above_that_mixture_meV_per_atom": 37}, "structure": {"cell": {"a": 12.659, "b": 7.745, "c": 7.837, "beta": 128.65}, "sites": [["K", "4i", 0.2487, 0, 0.7932], ["Pt", "2a", 0, 0, 0], ["I", "8j", 0.0321, 0.2437, 0.2722], ["Cl", "4i", 0.2337, 0, 0.184]], "relaxed_in": "r²SCAN+rVV10", "before_relaxation": {"source": "a calculated one from the Alexandria database", "space_group": "C2/m", "cell": {"a": 13.085, "b": 7.928, "c": 7.995, "beta": 127.08}, "sites": [["K", "4i", 0.2484, 0, 0.789], ["Pt", "2a", 0, 0, 0], ["I", "8j", 0.0311, 0.2407, 0.2672], ["Cl", "4i", 0.2229, 0, 0.1675]]}}, "notes_on_the_results": {"notes": ["With a gap as narrow as this crystal's, r²SCAN+rVV10 can put the wrong valley lowest, as it does in Ge.", "No moments survive from a start with parallel spins.", "The band gap is indirect, from Γ to the zone-boundary point k = (0.5, 0.5, −0.5). The least direct gap lies at the zone-boundary point k = (1, 0, 0). Here k is in the reciprocal axes of the conventional cell.", "In our tests on compounds of Rh, Ir, Pd, Pt or Au with oxygen or a halogen, so narrow a gap in r²SCAN+rVV10 was typically 45 to 65% narrower than HSE06's, which may itself be too wide."], "on_the_method": {"known_error": "On compounds with a large volume per atom in our tests, it missed measured formation enthalpies by 0.06 eV per atom and volumes by 1.7% on average. Its competing phases and elements may have used any of our builds. Put on one zero, their energies agreed within 0.13 meV per atom in nine of ten, but about one magnetic run in fifty ended in another state."}}, "run_times": {"relaxation_and_ground_state": ["The learned potential PET-MAD, first guess at the structure, which DFT may not use (9 atoms): 7 s on 4 vCPUs (AMD EPYC).", "r²SCAN+rVV10 single point, 4 runs (9 atoms): from 13 s (48 k-points) to 24 s (128 k-points) on 4 vCPUs (Intel Xeon), summing to 76 s.", "r²SCAN+rVV10 relaxation (9 atoms, 3×3×3 k-mesh, 5 steps): 18 s on 4 vCPUs (Intel Xeon).", "r²SCAN+rVV10 relaxation (9 atoms, 4×4×4 k-mesh, 2 steps): 13 s on 16 vCPUs (Intel Xeon).", "r²SCAN+rVV10 single point with band energies, 2 runs (9 atoms, 72 k-points): 20 s (bands at 39 k-points) and 27 s (bands at 134 k-points) on 16 vCPUs (Intel Xeon).", "r²SCAN+rVV10+SOC single point with band energies (9 atoms, 48 k-points, bands at 9 k-points): 15 s on 16 vCPUs (Intel Xeon).", "Together these used 27 vCPU-minutes."]}}